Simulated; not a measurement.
{"fragment": "NH3", "formula": "H3N", "face": "ScSi(010)", "about": "Part of a network of reactions for the thermal atomic layer deposition of ScSi on itself. The slab was cut from the crystal at rev-vdW-DF2's lattice (a = 3.975, b = 9.870, c = 3.658 Å), and is 7.6 Å thick, with its lowest 50% of atoms held and Sc and Si outermost. In rev-vdW-DF2 it had the lowest surface energy of 26 endings of 9 low-index faces that aren't polar, each in its smallest cell, at chemical potentials midway between those of the film's equilibria with its two neighbouring solids. In rev-vdW-DF2's tests of this slab with Cl, CO and an adatom, a finer k-mesh than the energies' moved an energy of adsorption by up to 0.01 eV (0.6%), a wider cell (where the site was the same) by 0.007 eV (0.3%), and more held layers by 0.02 eV (1.1%), where the percentages are of those energies' mean size. Its low work function can bring the program's warning of density in the vacuum, but 7.5 Å more vacuum moved the energies of HN(CH₃)₂, CH₃ and Br by at most 0.001 eV (0.1% of their binding).", "method": "Plane-wave PAW DFT. rev-vdW-DF2 made the structures and vibrations, from starts that learned potentials proposed, and r²SCAN+rVV10, optB88-vdW and RPBE are single points on those structures. optB88-vdW is close kin to rev-vdW-DF2, so their agreement shows little, and RPBE has no dispersion, so it binds large fragments too weakly. A star marks what is adsorbed. Each fragment is alone in its cell on a clean face, where a film that grows is crowded and rough. Energies are electronic, with no zero-point energy unless they say so. The slab is Sc32Si32, with its lowest 32 atoms held, in a cell of 1.16 nm² by 25 Å, with a dipole correction. Its k-mesh is 2×2 shifted for structures and 3×3 for energies, which are extrapolated from a Gaussian smearing of 0.2 eV. Each energy had a search for lower electronic states. rev-vdW-DF2's also tested for a magnet, and the other methods have spin only where it found one. Free molecules and solids were relaxed in rev-vdW-DF2 too, in cells and meshes of their own, and each method has one cutoff for them and the slab. Atoms count as bonded within 1.22 times the sum of their covalent radii plus 0.1 Å, and hollows of different stacking aren't told apart. Wavenumbers are with the slab held still, so by the reduced mass the stretch of a bond to one of its atoms is too low, by up to about half where that atom is much the lighter.", "search": "The learned potential PET-MAD relaxed 32 starts, which were made by docking it at random sites. It then tried 16 changes to the lowest. Another learned potential relaxed 96 more starts. DFT relaxed 2 of the proposed structures.", "known_errors": ["Against 9 binding energies of H, O and small molecules on Ru, Rh and Ir, derived from measurements, the mean absolute error was 0.33 eV (29% of the mean size) in rev-vdW-DF2, 0.49 (43%) in r²SCAN+rVV10, 0.33 (29%) in optB88-vdW and 0.29 (25%) in RPBE. In rev-vdW-DF2, all of them were too strong. RPBE's error is mostly that of NH₃ and two alkanes, which it binds too weakly or not at all. In rev-vdW-DF2, 7 differences between them of over 0.2 eV (0.61 on average) were 25% off, and 100% had the right sign. So rev-vdW-DF2 missed our pass mark (0.2 eV and 25%, with differences under 50% off and 85% right in sign). Trends between faces are barely tested. No measured case had a halogen, a precursor or a large ligand, or was on Mo or a compound.", "A random 75 early fragments were searched again, about three times as hard and from another seed. In rev-vdW-DF2 that found a state over 0.1 eV lower (3% of a mean formation energy) in 6 of them, by at most 0.8 eV. The larger ones among them had had about 50 to 65 starts on PET-MAD, where later ones have 112."], "adsorption_energy_eV": {"reaction": "NH3(g) → NH3*", "rev-vdW-DF2": -1.03, "r²SCAN+rVV10": -1.09, "optB88-vdW": -1.05, "RPBE": -0.64, "range": "0.45 eV, 47% of their mean size (0.06 eV without RPBE)", "signs": "agree"}, "desorption": {"about": "Whole, by detailed balance with an ideal gas, assuming that every collision sticks with no barrier, on 15 sites a nm². It may react sooner. The adsorbate's atoms vibrate harmonically on a rigid slab, with imaginary modes and those under 50 cm⁻¹ raised to that, which understates the entropy of what is loosely bound.", "°C": [200, 300, 400], "rev-vdW-DF2_zero_point_change_on_adsorbing_eV": 0.07, "free_energy_of_adsorption_at_10_Pa_eV": {"rev-vdW-DF2": [0.02, 0.23, 0.42], "r²SCAN+rVV10": [-0.04, 0.17, 0.37], "optB88-vdW": [0.0, 0.2, 0.4], "RPBE": [0.4, 0.61, 0.81]}, "log10_rate_constant_per_s": {"rev-vdW-DF2": [4.5, 6.2, 7.4], "r²SCAN+rVV10": [3.9, 5.7, 6.9], "optB88-vdW": [4.3, 6.0, 7.2], "RPBE": [8.6, 9.6, 10.3], "range": [4.7, 3.9, 3.4], "range_without_RPBE": [0.6, 0.5, 0.5]}}, "in_rev-vdW-DF2": {"bonded": "N to 1 Sc", "bonds_to_the_slab_Å": {"N1–Sc(s)": [2.34]}, "own_bonds_Å": {"N1–H2": 1.02, "N1–H3": 1.03, "N1–H4": 1.03}, "bader_charge_e": -0.02, "bader_charges_e": {"N1": -1.11, "H2": 0.36, "H3": 0.36, "H4": 0.36}, "work_function_eV": {"clean": 2.93, "with_it": 2.5}, "d_band_centre_of_the_bonded_atoms_when_clean_eV": 1.38, "largest_move_of_a_slab_atom_Å": 0.07, "wavenumbers_cm-1": "51 63 92 275 429 436 1111 1581 1586 3312 3426 3439", "structure_Å": "N1 0.00 0.00 2.41; H2 -0.64 -0.65 2.87; H3 -0.24 0.95 2.71; H4 0.95 -0.20 2.74; Sc(s) -0.06 -0.10 0.07"}, "run_times": ["a search for a fragment's poses with the learned potential PET-MAD (68 atoms): 104 s on 16 vCPUs (Intel Xeon).", "relaxations with a learned potential, and not DFT (68 atoms): 7 s on one shared H100.", "rev-vdW-DF2 relaxation of a slab, 3 runs (64 to 68 atoms): 66 to 113 s each on 16 vCPUs (AMD EPYC, Intel Xeon).", "rev-vdW-DF2 single point on a slab, with a search for lower electronic states, 3 runs (64 to 68 atoms): 26 to 397 s each on 16 vCPUs (AMD EPYC, Intel Xeon).", "r²SCAN+rVV10 single point on a slab, with a search for lower electronic states, 2 runs (64 to 68 atoms): 99 to 306 s each on 16 vCPUs (AMD EPYC, Intel Xeon).", "optB88-vdW single point on a slab, with a search for lower electronic states, 2 runs (64 to 68 atoms): 34 to 64 s each on 16 vCPUs (AMD EPYC, Intel Xeon).", "RPBE single point on a slab, with a search for lower electronic states, 2 runs (64 to 68 atoms): 31 to 48 s each on 16 vCPUs (AMD EPYC, Intel Xeon).", "rev-vdW-DF2 force constants of an adsorbate by finite differences in the DFT code (68 atoms): 373 s on 16 vCPUs (AMD EPYC)."]}